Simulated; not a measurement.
{"material": "amorphous SiO₂/largely crystalline HfO₂ with an oxide layer of 50% In and 50% La, at 10.9×10¹⁴ cations/cm²", "family": "thinner and thicker dipole layers between amorphous silica and largely crystalline hafnia", "design": {"dopant": "In", "codopant": "La", "share": 50, "cations": 12}, "added_cations_1e14_per_cm2": {"In": 5.44, "La": 5.44}, "method": "Learned potentials made this structure. NEP89 quenched the two films, and PET-MAD relaxed them, and then, with every mass set to 25 u, melted the middle of the stack at 5000 K, held it at 3200 K for 4.5 ps, cooled it to 1400 K in 9 ps and then to 100 K, and relaxed it. r²SCAN at 500 eV (PAW, Γ point, dipole correction) then relaxed it for up to 12 steps, towards 0.12 eV/Å. Atoms tagged 0 stayed where the potentials put them, and those tagged 2 moved as one body. The undoped stacks' and crystalline oxides' values were calculated beforehand in the DFT code, with the same PAW files. A threshold shift is the vacuum step of a blank, which is the same stack with a layer of HfO₂, less this stack's. The blank's layer has as many cations as this one. What HSE06 adds to the blank is taken from a blank with eight. No cell was tested for whether bonds still join the silica to the hafnia.", "check_against_measurements": "At this dose the method failed its check. With La, Al and Y, mean shifts from the blank were 0.37 V off, where predicting no shift gives 0.29, though the three came out in the measured order. From the stack with no layer, which wasn't the check's zero, they were 0.20 V off. The measured values were interpolated or scaled from other doses, and the other elements and quantities are unchecked at this one. No measured shift was compared for In. Measured with La alone, in other stacks: −55 mV for each 10¹⁴/cm² (Suarez-Segovia et al., IEEE Electron Device Letters), and −0.35 V from a cap of unknown dose (Sato et al., VLSI Symposium 2008).", "limits": "There is no silicon channel, gate metal or fixed charge, and the layer was put at the interface by hand. The potentials have no explicit long-range electrostatics. PET-MAD's energies favour large dipoles more than r²SCAN's do, so it probably exaggerates differences between layers. The slab's free faces can set its gap. The melt's height is fixed by an assumed volume for each oxide, which the added thickness mostly repeats.", "note": "This is one small glass. Its step scatters from glass to glass by 0.6 to 1.2 V, depending on the layer, so only the mean of many is a prediction. A state's shares are as the DFT code divides it among the atoms, and another division would give other shares.", "zero_of_the_shifts": "The blank only adds HfO₂ to HfO₂, which should shift nothing, yet its vacuum step lies 0.41 ± 0.05 V from that of the stack with no layer, for an unknown cause. So the zero of these shifts is unsure by about that much, and those from the blank were mostly more negative than the measured ones.", "threshold_shift_of_all_cells_V": {"mean": -0.712, "standard_error": 0.066, "cells": 126, "mean_from_the_stack_with_no_layer": -0.309}, "r2SCAN": {"vacuum_step_hafnia_less_silica_eV": -1.338, "slab_gap_eV": 3.568, "highest_filled_state_shares": {"O": 0.94, "Si": 0.01, "Hf": 0.0, "In": 0.02, "La": 0.03}, "lowest_empty_state_shares": {"O": 0.59, "Si": 0.04, "Hf": 0.07, "In": 0.25, "La": 0.06}, "threshold_shift_V": -0.379, "largest_force_left_eV_per_angstrom": 0.059, "dopants": {"In": {"effective_coordination_number": 4.92, "oxygen_bond_angstrom": 2.12, "share_of_its_oxygens_on_Si": 0.41, "share_of_its_oxygens_on_Hf": 0.63}, "La": {"effective_coordination_number": 5.08, "oxygen_bond_angstrom": 2.403, "share_of_its_oxygens_on_Si": 0.46, "share_of_its_oxygens_on_Hf": 0.58}}, "Si_O_Si_bridges": 37, "oxygens_on_one_Si": 22, "O_O_bonds": 0}, "structure_from_the_learned_potentials": {"cell_angstrom": [10.5, 10.5, 31.0], "elements": "O O Si O O O O O O Si Si Si Si O O Si O Si O O O Si Si O O Si O O Si O O O O Si O Si Si O O Si O O O O O O O O Si O O O Si O O O O Si Si Si Si O Si Si O O O O O Si O O Hf O O Hf O Hf Hf O O O Hf Hf O O Hf O Hf O Hf O O O Hf O Hf O O O O O Hf O O O O O O O O O O O O O O O O Hf O O Hf Hf O O O Hf O O Hf Hf O O O Hf O O Hf Hf O Hf Hf Hf O In O O O O In La La O O O In La In O In O La O O O O La O O O La O In", "tags": "110010010100100011101110111010101001111001101001011001010110000100111010212121212121211122222212111112212222111211112111111211222211222212212122111111111111111111111111111111", "positions_angstrom": [[3.092, 10.456, 17.583], [4.334, 8.589, 10.057], [0.344, 5.976, 6.372], [9.718, 9.804, 5.56], [3.1, 4.663, 9.71], [4.152, 6.838, 8.059], [7.251, 0.693, 5.444], [8.079, 7.665, 11.241], [0.529, 8.757, 7.679], [8.107, 0.996, 10.755], [0.458, 9.596, 9.051], [3.5, 6.407, 6.632], [5.996, 5.106, 12.306], [6.832, 5.11, 6.922], [0.654, 3.058, 8.103], [5.507, 4.121, 6.79], [7.059, 0.072, 9.866], [9.225, 8.838, 11.409], [7.902, 5.695, 9.302], [6.113, 8.684, 8.064], [1.18, 2.556, 10.614], [4.512, 3.899, 9.786], [8.409, 6.089, 10.8], [4.323, 5.068, 6.175], [10.348, 8.335, 12.448], [10.054, 0.906, 16.01], [0.256, 2.326, 16.474], [5.189, 3.599, 8.298], [0.267, 2.076, 9.383], [5.562, 2.706, 5.918], [5.576, 6.549, 12.859], [8.28, 10.356, 7.648], [7.399, 2.122, 11.596], [6.818, 10.139, 8.331], [4.544, 0.043, 5.528], [3.144, 10.496, 15.933], [3.948, 1.587, 11.791], [0.089, 2.849, 13.027], [9.72, 9.025, 9.87], [5.759, 1.071, 6.082], [3.595, 9.379, 7.679], [5.696, 3.883, 13.344], [7.672, 5.205, 11.997], [9.48, 6.137, 7.301], [2.798, 2.428, 12.64], [8.721, 3.647, 7.652], [3.735, 7.748, 5.67], [1.749, 9.066, 9.924], [0.486, 8.895, 6.045], [9.971, 5.783, 11.026], [8.693, 10.326, 11.773], [1.92, 6.02, 6.849], [4.563, 8.34, 8.483], [1.613, 4.723, 12.345], [1.916, 9.595, 5.6], [5.434, 4.794, 10.799], [0.292, 7.362, 5.475], [3.038, 9.152, 10.922], [1.383, 3.113, 12.149], [8.717, 0.44, 6.176], [3.476, 9.358, 6.05], [0.119, 4.393, 5.893], [10.071, 3.192, 6.887], [10.37, 6.292, 16.618], [9.642, 1.796, 6.175], [0.574, 0.648, 8.675], [3.321, 0.17, 11.334], [4.976, 1.281, 13.002], [4.391, 2.41, 10.49], [8.234, 5.179, 7.789], [9.243, 1.797, 9.873], [5.866, 0.78, 7.678], [6.626, 5.818, 24.029], [9.772, 8.525, 20.876], [4.877, 6.932, 23.738], [7.713, 3.306, 16.411], [6.624, 4.445, 25.501], [4.893, 4.197, 21.462], [1.378, 3.154, 25.129], [1.623, 7.69, 20.697], [3.127, 4.446, 25.5], [10.032, 5.63, 21.904], [8.377, 8.405, 25.125], [1.527, 9.09, 17.846], [1.379, 9.66, 23.542], [2.855, 8.11, 12.108], [8.33, 4.407, 21.393], [2.822, 1.537, 15.54], [3.125, 5.818, 24.026], [3.126, 9.695, 25.501], [10.127, 0.572, 24.025], [10.126, 4.448, 25.502], [3.127, 2.005, 25.555], [6.627, 7.254, 25.554], [5.004, 9.537, 21.405], [1.378, 4.409, 23.545], [10.241, 6.702, 20.142], [5.113, 5.301, 19.635], [3.64, 2.734, 21.003], [4.923, 2.4, 18.477], [8.33, 5.878, 19.934], [8.375, 4.41, 23.546], [8.377, 3.154, 25.128], [6.751, 7.725, 18.357], [10.127, 2.006, 25.553], [3.126, 7.254, 25.551], [4.877, 1.683, 23.738], [10.127, 7.257, 25.553], [8.347, 3.446, 14.511], [9.671, 3.101, 20.77], [7.056, 10.482, 14.222], [8.375, 9.659, 23.541], [1.158, 5.39, 19.771], [6.884, 8.451, 21.3], [1.98, 9.315, 15.712], [0.917, 5.069, 16.523], [8.376, 6.934, 23.737], [3.24, 5.432, 21.744], [6.554, 5.629, 21.907], [3.013, 6.418, 19.721], [0.004, 7.307, 17.93], [7.843, 2.883, 18.394], [8.349, 9.872, 21.41], [6.626, 0.569, 24.028], [1.397, 10.284, 19.545], [2.795, 7.651, 18.21], [10.126, 9.698, 25.494], [1.378, 8.405, 25.125], [4.876, 9.656, 23.544], [1.378, 1.686, 23.738], [6.44, 6.918, 20.113], [1.905, 3.455, 17.003], [4.878, 4.407, 23.543], [6.627, 2.004, 25.554], [6.627, 9.696, 25.5], [4.877, 8.402, 25.127], [10.173, 0.358, 21.891], [8.376, 1.685, 23.737], [3.126, 0.569, 24.029], [1.22, 9.514, 21.395], [1.376, 6.934, 23.736], [4.82, 4.205, 17.796], [10.126, 5.82, 24.029], [4.878, 3.153, 25.127], [4.511, 9.941, 15.309], [6.55, 1.685, 19.707], [6.121, 2.263, 15.734], [3.09, 10.373, 21.781], [3.679, 3.896, 16.104], [8.506, 1.274, 16.409], [7.096, 1.959, 13.572], [9.79, 4.878, 13.475], [9.885, 1.622, 18.909], [6.771, 8.144, 15.327], [6.583, 0.394, 21.952], [10.436, 7.101, 15.197], [4.33, 2.705, 14.538], [1.423, 3.69, 21.263], [3.302, 1.222, 19.394], [5.063, 0.139, 19.762], [7.228, 6.736, 16.654], [3.025, 4.801, 18.321], [1.866, 6.213, 10.71], [10.254, 0.287, 14.563], [8.913, 5.507, 16.571], [4.533, 7.753, 20.532], [8.121, 0.287, 19.655], [6.614, 10.27, 16.386], [6.359, 4.874, 16.726], [1.701, 2.502, 18.808], [6.67, 3.184, 21.118], [5.633, 8.756, 13.412], [10.441, 10.319, 17.195], [0.434, 8.906, 14.31]]}, "structure_after_r2SCAN": {"cell_angstrom": [10.5, 10.5, 31.0], "elements": "O O Si O O O O O O Si Si Si Si O O Si O Si O O O Si Si O O Si O O Si O O O O Si O Si Si O O Si O O O O O O O O Si O O O Si O O O O Si Si Si Si O Si Si O O O O O Si O O Hf O O Hf O Hf Hf O O O Hf Hf O O Hf O Hf O Hf O O O Hf O Hf O O O O O Hf O O O O O O O O O O O O O O O O Hf O O Hf Hf O O O Hf O O Hf Hf O O O Hf O O Hf Hf O Hf Hf Hf O In O O O O In La La O O O In La In O In O La O O O O La O O O La O In", "tags": "110010010100100011101110111010101001111001101001011001010110000100111010212121212121211122222212111112212222111211112111111211222211222212212122111111111111111111111111111111", "positions_angstrom": [[2.777, 10.145, 17.413], [4.322, 8.611, 10.057], [0.344, 5.976, 6.372], [9.718, 9.804, 5.56], [3.07, 4.692, 9.741], [4.152, 6.838, 8.059], [7.251, 0.693, 5.444], [8.017, 7.625, 11.186], [0.529, 8.757, 7.679], [8.106, 0.982, 10.733], [0.458, 9.596, 9.051], [3.5, 6.407, 6.632], [5.891, 4.914, 12.284], [6.832, 5.11, 6.922], [0.654, 3.058, 8.103], [5.507, 4.121, 6.79], [7.037, 0.068, 9.864], [9.165, 8.802, 11.313], [7.885, 5.66, 9.306], [6.113, 8.684, 8.064], [1.152, 2.569, 10.605], [4.455, 3.87, 9.745], [8.337, 6.025, 10.828], [4.323, 5.068, 6.175], [10.357, 8.257, 12.25], [9.716, 0.632, 15.846], [-0.142, 2.063, 16.35], [5.189, 3.599, 8.298], [0.253, 2.075, 9.372], [5.562, 2.706, 5.918], [5.323, 6.311, 12.812], [8.28, 10.356, 7.648], [7.406, 2.1, 11.593], [6.818, 10.139, 8.331], [4.544, 0.043, 5.528], [2.837, 10.265, 15.773], [3.858, 1.508, 11.636], [0.1, 2.642, 13.055], [9.655, 9.045, 9.787], [5.759, 1.071, 6.082], [3.595, 9.379, 7.679], [5.585, 3.664, 13.276], [7.565, 5.17, 12.03], [9.48, 6.137, 7.301], [2.794, 2.382, 12.575], [8.721, 3.647, 7.652], [3.735, 7.748, 5.67], [1.689, 8.918, 9.901], [0.486, 8.895, 6.045], [9.884, 5.674, 11.079], [8.684, 10.293, 11.735], [1.92, 6.02, 6.849], [4.563, 8.34, 8.483], [1.514, 4.638, 12.417], [1.916, 9.595, 5.6], [5.459, 4.651, 10.741], [0.292, 7.362, 5.475], [2.975, 9.137, 10.866], [1.341, 3.04, 12.161], [8.717, 0.44, 6.176], [3.476, 9.358, 6.05], [0.119, 4.393, 5.893], [10.071, 3.192, 6.887], [10.062, 6.008, 16.405], [9.642, 1.796, 6.175], [0.574, 0.648, 8.675], [3.07, 0.204, 11.119], [4.867, 1.05, 12.808], [4.294, 2.355, 10.364], [8.234, 5.179, 7.789], [9.228, 1.791, 9.848], [5.866, 0.78, 7.678], [6.238, 5.38, 23.783], [9.4, 8.141, 20.608], [4.49, 6.494, 23.492], [7.456, 3.01, 16.317], [6.237, 4.008, 25.255], [4.52, 3.816, 21.221], [0.991, 2.717, 24.883], [1.244, 7.288, 20.475], [2.74, 4.008, 25.254], [9.65, 5.23, 21.653], [7.99, 7.967, 24.879], [1.218, 8.751, 17.632], [0.992, 9.222, 23.296], [2.885, 8.167, 12.122], [7.956, 4.001, 21.139], [2.483, 1.31, 15.414], [2.738, 5.38, 23.781], [2.739, 9.258, 25.255], [9.74, 0.134, 23.779], [9.739, 4.01, 25.256], [2.74, 1.567, 25.31], [6.24, 6.817, 25.308], [4.62, 9.133, 21.163], [0.991, 3.972, 23.299], [9.855, 6.319, 19.894], [4.755, 4.929, 19.406], [3.258, 2.352, 20.8], [4.581, 2.058, 18.293], [7.956, 5.474, 19.684], [7.988, 3.972, 23.3], [7.99, 2.716, 24.883], [6.435, 7.415, 18.18], [9.74, 1.569, 25.307], [2.739, 6.816, 25.306], [4.49, 1.245, 23.493], [9.74, 6.82, 25.307], [8.185, 3.089, 14.461], [9.309, 2.682, 20.6], [6.837, 10.174, 14.116], [7.988, 9.222, 23.295], [0.769, 5.022, 19.488], [6.501, 8.043, 21.091], [1.728, 9.035, 15.528], [0.599, 4.778, 16.21], [7.989, 6.496, 23.492], [2.861, 5.04, 21.503], [6.181, 5.229, 21.67], [2.644, 6.054, 19.475], [-0.319, 6.992, 17.727], [7.53, 2.555, 18.295], [7.964, 9.455, 21.162], [6.239, 0.131, 23.782], [1.051, 9.911, 19.333], [2.468, 7.293, 17.97], [9.739, 9.26, 25.249], [0.991, 7.967, 24.879], [4.489, 9.218, 23.298], [0.991, 1.248, 23.492], [6.078, 6.529, 19.883], [1.573, 3.139, 16.78], [4.49, 3.97, 23.297], [6.24, 1.567, 25.309], [6.24, 9.258, 25.254], [4.49, 7.964, 24.881], [9.784, -0.057, 21.646], [7.989, 1.248, 23.491], [2.739, 0.131, 23.783], [0.835, 9.107, 21.161], [0.989, 6.497, 23.49], [4.491, 3.85, 17.572], [9.739, 5.382, 23.783], [4.49, 2.716, 24.881], [4.22, 9.789, 15.132], [6.19, 1.296, 19.516], [5.841, 2.002, 15.645], [2.711, 9.97, 21.557], [3.361, 3.641, 15.889], [8.178, 0.933, 16.322], [6.945, 1.634, 13.493], [9.599, 4.592, 13.49], [9.552, 1.213, 18.744], [6.412, 7.872, 15.217], [6.206, -0.01, 21.705], [10.104, 6.876, 15.016], [4.137, 2.444, 14.399], [1.049, 3.338, 21.004], [2.95, 0.889, 19.193], [4.695, -0.246, 19.54], [6.9, 6.427, 16.469], [2.676, 4.429, 18.112], [1.766, 6.174, 10.829], [9.946, 0.08, 14.382], [8.608, 5.222, 16.369], [4.164, 7.361, 20.29], [7.731, -0.131, 19.403], [6.301, 9.938, 16.292], [6.078, 4.562, 16.616], [1.345, 2.158, 18.59], [6.287, 2.783, 20.936], [5.339, 8.523, 13.259], [10.149, 9.985, 16.962], [0.166, 8.706, 14.187]]}, "run_times": ["melt and quench of 2 cells with the learned potential PET-MAD, 64 runs (174 atoms): 2,218 to 4,965 s each on 4 vCPUs (AMD EPYC, Intel Xeon).", "r²SCAN relaxation, 128 runs (174 atoms): 149 to 1,180 s each on 16 vCPUs (AMD EPYC, Intel Xeon).", "HSE06 single point, 4 runs (174 atoms): 470 to 795 s each on 16 vCPUs (AMD EPYC, Intel Xeon)."]}